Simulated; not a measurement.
{"guest": "Zr", "face": "Cu(111)", "about": "Zr in place of Cu, from the face inwards. That bears on whether it gathers at the face of a growing film of Cu, or is buried in it.", "method": "Plane-wave PAW DFT in VASP 6.6.1, with its usual datasets at 450 eV. rev-vdW-DF2 made the structures, from the proposals of the learned potential PET-MAD. RPBE, BEEF-vdW and r²SCAN+rVV10 are single points on those, with all lengths scaled to each one's own lattice. The face is an ideal one, in a small cell with no other defect, and energies are electronic unless they say otherwise. The slab is Cu54, 10.4 Å thick with its lowest 18 atoms held, in a cell of 0.51 nm² by 23.9 Å. Its k-mesh is 3×3 for structures and 7×7 for energies, which are extrapolated from a Gaussian smearing of 0.2 eV, and have a dipole correction. The slab's runs have no spin, and each state was tested for a magnet from one start in rev-vdW-DF2. Against rev-vdW-DF2's, lengths are +2.0% in RPBE, +1.6% in BEEF-vdW, -1.0% in r²SCAN+rVV10. The guest is counted from solid Zr, and the atom that it replaces from solid Cu.", "search": "One Cu atom was replaced in each of 3 of its planes. At each site, PET-MAD relaxed 32 starts up to 1.5 Å off the site, and DFT the lowest one or two that stayed within 2.4 Å of it and left the other atoms on theirs. Any structure in which whole planes of the film had slid was set aside, even if lower, since these values are for the unfaulted film. The guest may be lower between the atoms, on top of the face, or where a neighbour has filled the site, none of which is sought here, and nor is any barrier.", "known_errors": ["Our check against measurements, mostly quoted ones, had only lone atoms in pure metals, with no halogen and only two on a lattice site. It added the interstitials' zero-point energies. For the deepest H's energy against the enthalpy of solution in the bulk, in 14 cases (H), rev-vdW-DF2 was off by a mean 0.11 eV (24% of their mean size), and by 21% in the changes between them, which met our mark. The first figure is 42% in RPBE, 52% in BEEF-vdW and 23% in r²SCAN+rVV10. For the face's state against the deepest, beside the enthalpy of segregation, in 15 cases (C, S, Si and H), rev-vdW-DF2 was off by a mean 0.29 eV (23% of their mean size), and by 56% in the changes between them, which missed our mark. The first figure is 25% in RPBE, 25% in BEEF-vdW and 30% in r²SCAN+rVV10. Those on a lattice site were off by 0.70 eV (50%) and 0.75 eV (79%), against measurements that we had marked beforehand as weak.", "In random samples, the differences between a case's states and tops moved by a mean 0.01 eV (1% of their mean size) and at most 0.10 eV, in 174 cases, with two more k-points each way in rev-vdW-DF2. Lone atoms' formation energies then moved by a mean 0.01 eV (1% of their mean size) and at most 0.14 eV, in 171 cases. The Bader charges' grid wasn't tested.", "Our DFT code, a second code with its own datasets, differed on the energies between states and tops by a mean 0.02 eV (1% of their mean size) and at most 0.14 eV, in 122 cases, and in r²SCAN+rVV10 by a mean 0.02 eV (1% of their mean size) and at most 0.15 eV, in 122 cases. It didn't repeat the formation energies.", "On lattice sites, a larger slab moved those differences in rev-vdW-DF2 by a mean 0.11 eV (13% of their mean size) and at most 0.53 eV, in 18 cases, and the formation energies by a mean 0.09 eV (5% of their mean size) and at most 0.59 eV, in 20 cases.", "Between the atoms, a larger slab moved those differences in rev-vdW-DF2 by a mean 0.08 eV (4% of their mean size) and at most 0.37 eV, in 9 cases, and the formation energies by a mean 0.05 eV (4% of their mean size) and at most 0.20 eV, in 9 cases.", "With three times the starts, on the same potential, 1 of 119 states and 1 of 15 tops were new or over 0.05 eV lower."], "sites": [{"site_under_the_outermost_atoms_Å": 0.0, "the_guest_lies": "in the site", "formation_energy_eV": {"rev-vdW-DF2": 0.23, "RPBE": 0.36, "BEEF-vdW": 0.45, "r²SCAN+rVV10": 0.2, "range": "0.25 eV, 81% of their mean size", "signs": "agree"}, "energy_over_that_at_4.1_Å_eV": {"rev-vdW-DF2": -0.24, "RPBE": -0.07, "BEEF-vdW": 0.0, "r²SCAN+rVV10": -0.51, "range": "0.51 eV, 249% of their mean size", "signs": "too near zero to tell"}, "in_rev-vdW-DF2": {"move_off_the_site_Å": 0.41, "height_over_the_clean_face's_outermost_atoms_Å": 0.41, "nearest_neighbours_Å": {"Cu": [2.63, 2.63, 2.63, 2.63, 2.63, 2.63, 2.84, 2.84, 2.85]}, "bader_charge_e": 1.29, "largest_move_of_a_film_atom_Å": 0.05, "it_and_its_neighbours_Å": "Zr 0.00 0.00 0.41; Cu 1.29 2.25 0.00; Cu 2.60 -0.01 0.00; Cu -1.30 2.25 0.00; Cu 1.30 -2.25 0.00; Cu -2.60 -0.01 0.00; Cu -1.31 -2.25 0.00; Cu -1.26 0.73 -2.03; Cu 0.00 -1.46 -2.03; Cu 1.26 0.73 -2.04"}}, {"site_under_the_outermost_atoms_Å": 2.1, "the_guest_lies": "in the site", "formation_energy_eV": {"rev-vdW-DF2": 0.34, "RPBE": 0.32, "BEEF-vdW": 0.36, "r²SCAN+rVV10": 0.55, "range": "0.23 eV, 59% of their mean size", "signs": "agree"}, "energy_over_that_at_4.1_Å_eV": {"rev-vdW-DF2": -0.14, "RPBE": -0.11, "BEEF-vdW": -0.09, "r²SCAN+rVV10": -0.16, "range": "0.07 eV, 56% of their mean size", "signs": "agree"}, "in_rev-vdW-DF2": {"move_off_the_site_Å": 0.26, "height_over_the_clean_face's_outermost_atoms_Å": -1.79, "nearest_neighbours_Å": {"Cu": [2.61, 2.61, 2.61, 2.62, 2.62, 2.62, 2.62, 2.62, 2.63, 2.78, 2.78, 2.78]}, "bader_charge_e": 1.38, "largest_move_of_a_film_atom_Å": 0.35, "it_and_its_neighbours_Å": "Zr 0.00 0.00 -1.79; Cu 1.31 -2.25 -2.04; Cu -1.31 -2.25 -2.04; Cu -2.60 -0.01 -2.03; Cu 2.60 -0.01 -2.04; Cu 1.29 2.26 -2.03; Cu -1.29 2.26 -2.03; Cu 1.32 -0.75 0.35; Cu -1.32 -0.75 0.35; Cu 0.00 1.53 0.34; Cu 0.00 -1.49 -4.15; Cu 1.29 0.75 -4.15; Cu -1.29 0.75 -4.15"}}, {"site_under_the_outermost_atoms_Å": 4.1, "the_guest_lies": "in the site", "formation_energy_eV": {"rev-vdW-DF2": 0.47, "RPBE": 0.43, "BEEF-vdW": 0.45, "r²SCAN+rVV10": 0.71, "range": "0.28 eV, 54% of their mean size", "signs": "agree"}, "in_rev-vdW-DF2": {"move_off_the_site_Å": 0.12, "height_over_the_clean_face's_outermost_atoms_Å": -4.03, "nearest_neighbours_Å": {"Cu": [2.6, 2.6, 2.61, 2.61, 2.61, 2.61, 2.65, 2.65, 2.65, 2.68, 2.68, 2.69]}, "bader_charge_e": 1.35, "largest_move_of_a_film_atom_Å": 0.21, "it_and_its_neighbours_Å": "Zr 0.00 0.00 -4.03; Cu -1.30 2.26 -4.09; Cu 1.30 2.26 -4.09; Cu -2.60 -0.01 -4.09; Cu 2.60 -0.01 -4.09; Cu 1.31 -2.25 -4.09; Cu -1.31 -2.25 -4.09; Cu 0.00 1.52 -1.85; Cu -1.32 -0.76 -1.85; Cu 1.32 -0.76 -1.85; Cu -1.30 0.75 -6.25; Cu 1.30 0.75 -6.25; Cu 0.00 -1.51 -6.25"}}], "run_times": ["rev-vdW-DF2 single points on a crystal at several volumes in VASP, 2 runs (1 to 2 atoms): 289 to 406 s each on 16 vCPUs (AMD EPYC, Intel Xeon).", "RPBE single points on a crystal at several volumes in VASP, 2 runs (1 to 2 atoms): 24 to 52 s each on 16 vCPUs (AMD EPYC, Intel Xeon).", "BEEF-vdW single points on a crystal at several volumes in VASP, 2 runs (1 to 2 atoms): 333 to 356 s each on 16 vCPUs (AMD EPYC, Intel Xeon).", "r²SCAN+rVV10 single points on a crystal at several volumes in VASP, 2 runs (1 to 2 atoms): 81 to 272 s each on 16 vCPUs (AMD EPYC).", "a search with the learned potential PET-MAD, 4 runs (54 atoms): 42 to 62 s each on 16 vCPUs (AMD EPYC, Intel Xeon).", "rev-vdW-DF2 relaxation of a slab in VASP, with the learned potential PET-MAD choosing the steps, 5 runs (54 atoms): 503 to 1,821 s each on 16 vCPUs (AMD EPYC, Intel Xeon).", "rev-vdW-DF2 single point on a slab in VASP, with Bader's charges by critic2, 4 runs (54 atoms): 702 to 1,694 s each on 16 vCPUs (AMD EPYC, Intel Xeon).", "RPBE, BEEF-vdW and r²SCAN+rVV10 single points on a slab in VASP, 4 runs (54 atoms): 5,733 to 9,833 s each on 16 vCPUs (AMD EPYC).", "rev-vdW-DF2 test for spin in VASP, 4 runs (54 atoms): 940 to 2,293 s each on 16 vCPUs (AMD EPYC, Intel Xeon)."]}